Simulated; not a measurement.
{"formula": "ThRh2Ge2", "space_group": "I4/mmm", "property": "orbital make-up of the electronic states", "method": {"name": "r²SCAN, with Löwdin's projections of the states", "program": "our DFT code", "known_error": "In our tests on 61 crystals, our DFT code and VASP agreed within 0.05 eV on a centre and 1 point on a share nine times in ten, but another choice of orbitals often changes a share by 10 to 60% of itself, and typically moves a centre by 0.1 eV, or by 0.3 for an early metal's d and 0.7 for a metal's p."}, "notes": ["Our DFT code projects the states on free atoms' orbitals, made orthogonal by Löwdin's method, and our own script averages over energy, so counts and shares are approximate.", "A shell's centre is the mean energy of the middle 80% of its filled states, over all its element's atoms, and its marks are the means around their 10% and 90% points. Its count includes its share of the bonds, so a formally empty shell has one too.", "Energies are from the Fermi level, and states are counted down to −12 eV, or −17 for Th 6d, Ge 4s and Ge 4p. A shell may have gaps between its marks, so its centre is a mean and needn't be a level. Weight in a distant band can pull a mark far out, and the centre too.", "Densities of states are of both spins, and are converged to about 5%, except beside narrow peaks and in dips. Those at the Fermi level are averaged over about 0.1 eV, so beside a steep edge they take in its tail.", "The rest of the states lies in shells that aren't named, such as most elements' outer s, or in no orbital, as between the atoms. Most metals' empty p shells aren't projected on, so their neighbours' counts and shares take in part of that weight.", "The d shell of Th is wide enough to take in part of the neighbours' states, so its weight in the filled states and at the Fermi level can be too high.", "The f shell of Th is empty in the free atom, so its count is mixed in from other states, and its weight in the filled states and at the Fermi level depends much on the projection.", "These states are calculated without spin–orbit coupling, which would split Th 5f and Th 6d.", "The remaining notes are on the crystal's structure and ground state.", "A real form can lie above another if it is made at high pressure or temperature. DFT can also misrank two forms, as r²SCAN puts rutile above anatase, and hcp Co above bcc."], "structure": {"cell": {"a": 4.176, "c": 10.388}, "sites": [["Th", "2a", 0, 0, 0], ["Rh", "4d", 0, 0.5, 0.25], ["Ge", "4e", 0, 0, 0.3777]], "relaxed_in": "r²SCAN", "starting_structure": "a calculated one from the Materials Project"}, "values": {"filled_shells": {"Th 6d": {"electrons_per_atom": 2.7, "centre_eV": -2.95, "lower_mark_eV": -8.2, "upper_mark_eV": -0.4}, "Th 5f": {"electrons_per_atom": 0.5, "centre_eV": -2.13, "lower_mark_eV": -5.6, "upper_mark_eV": -0.2}, "Rh 4d": {"electrons_per_atom": 8.3, "centre_eV": -3.13, "lower_mark_eV": -5.1, "upper_mark_eV": -1.4}, "Ge 4s": {"electrons_per_atom": 1.3, "centre_eV": -9.61, "lower_mark_eV": -10.9, "upper_mark_eV": -5.0}, "Ge 4p": {"electrons_per_atom": 2.7, "centre_eV": -3.87, "lower_mark_eV": -6.3, "upper_mark_eV": -1.1}}, "states_at_the_fermi_level_per_eV_per_atom": 0.64, "mean_states_per_eV_per_atom_in_ranges_from_the_fermi_level": {"−1.5 to 0 eV": 0.5, "−0.3 to 0 eV": 0.53, "0 to 0.3 eV": 0.54, "0 to 1.5 eV": 0.56}, "shares_at_the_fermi_level_percent": {"Rh 4d": 47, "Th 6d": 23, "Ge 4p": 17, "Th 5f": 8, "Ge 4s": 1, "the rest": 4}, "states_at_the_fermi_level_per_eV_per_atom_of_its_element": {"Th 6d": 0.75, "Th 5f": 0.26, "Rh 4d": 0.76, "Ge 4s": 0.019, "Ge 4p": 0.27}}, "ground_state": {"method": "r²SCAN", "program": "our DFT code", "energy_above_hull_meV_per_atom": 23, "magnetic_order": "none"}, "notes_on_the_results": {"notes": ["Within 1.5 eV of the Fermi level the density of states, per eV and atom and averaged over about 0.1 eV, is highest (1.20) at +0.50 eV. It stays above half of that from +0.33 to +0.68 eV. Within 1.5 eV of the Fermi level it is lowest (0.35) at +1.10 eV.", "The remaining notes are on the crystal's structure and ground state.", "The crystal lies 23 meV per atom above another structure of this formula, one built by analogy in space group P4/nmm."]}, "run_times": {"this_property": ["Our DFT code, r²SCAN single point with density of states (5 atoms, 9×9×9 k-mesh, 17×17×17 k-mesh for the density of states): 30 s on 4 vCPUs (AMD EPYC)."]}}